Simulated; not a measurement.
{"formula": "TiRh3Ge2", "space_group": "P6_3/mmc", "property": "electric field gradients and quadrupole couplings", "method": {"name": "r²SCAN", "program": "dft", "known_error": "In our tests on 74 crystals, 83 quadrupole couplings of various elements lay typically 10% from the measured ones, and within 25% four times in five, though small ones can be far off."}, "notes": ["The gradients are for atoms at rest. Vzz is the tensor's principal value of largest size. A coupling is the size of eQVzz/h, for the isotope's tabulated quadrupole moment Q (Stone, IAEA, INDC(NDS)-0833, 2021). A site's number counts its element's sites in the structure's order."], "caution": "Some of these results are doubtful; see the notes after them.", "structure": {"cell": {"a": 4.192, "c": 11.406}, "sites": [["Ti", "2b", 0, 0, 0.25], ["Rh", "2a", 0, 0, 0], ["Rh", "4f", "1/3", "2/3", 0.1295], ["Ge", "4f", "1/3", "2/3", 0.5979]], "relaxed_in": "r²SCAN", "starting_structure": "a calculated one from the Alexandria database"}, "values": {"sites": {"Ti": {"Vzz_1e21_V_per_m2": -3.01, "asymmetry": 0.0, "Vzz_axis": "along c (towards a neighbouring Rh)", "isotope": "49Ti", "quadrupole_coupling_size_MHz": 18.0, "highest_NQR_line_MHz": 3.85}, "Rh1": {"Vzz_1e21_V_per_m2": -1.5, "asymmetry": 0.0}, "Rh2": {"Vzz_1e21_V_per_m2": -2.19, "asymmetry": 0.0}, "Ge": {"Vzz_1e21_V_per_m2": 9.74, "asymmetry": 0.0, "isotope": "73Ge", "quadrupole_coupling_size_MHz": 46.2, "highest_NQR_line_MHz": 7.7}}}, "ground_state": {"method": "r²SCAN", "program": "dft", "energy_above_hull_meV_per_atom": 52, "magnetic_order": "none"}, "notes_on_the_results": {"notes": ["At Rh1, Rh2 and Ge, a coarser mesh of k-points may change the gradient by up to a quarter, or by 0.04 × 10²¹ V/m² where it is small."]}, "run_times": {"this_property": ["r²SCAN single point with electric field gradients (12 atoms, 1,350 k-points): 11 s on 16 vCPUs (AMD EPYC).", "r²SCAN single point with electric field gradients (12 atoms, 720 k-points): 21 s on 4 vCPUs (Intel Xeon).", "Together these used 4.3 vCPU-minutes."]}}